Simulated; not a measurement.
{"title": "A matched pair for the selective deposition of Mo: MoOF₄, with SiMe₃(NMe₂) as the inhibitor, on Mo(110) and on Si₃N₄", "precursor": "MoOF₄ [tetrafluorooxomolybdenum]", "inhibitor": "SiMe₃(NMe₂) [(dimethylamino)trimethylsilane]", "co-reactant": "H₂ [hydrogen]", "series": ["Selective deposition: each precursor, after SiMe₃(NMe₂) [(dimethylamino)trimethylsilane], on two surfaces. The first is bare Mo(110), and the second is amorphous Si₃N₄ with 4.3 NH₂ and 4.3 NH per nm²", "Selective deposition: MoOF₄ [tetrafluorooxomolybdenum], after each inhibitor, on two surfaces. The first is bare Mo(110), and the second is amorphous Si₃N₄ with 4.3 NH₂ and 4.3 NH per nm²"], "method": "Plane-wave PAW DFT, on periodic slabs. Learned potentials quenched any glass and proposed the poses and paths, and r²SCAN+rVV10 refined the lowest, so it gives the structures, bond lengths and charges. The other functionals' energies are single points on those structures, with hybrids only where the slab has a gap. A lower pose or path may exist, and only a few sorts of first reaction were searched. On a layer those were up to three sorts at what is left of the surface, and one attack on the inhibitor.", "known_errors": "Such calculations failed our test of whether they predict a measured selectivity. A kinetic rule, which we fixed beforehand, turned their energies into a call of growth on one surface, on the other, or with no selectivity. It was right for 22 of 50 published cases (44%), where always saying “no selectivity” is right for 25. Of the 25 selective cases it got 6 and had 3 backwards, and it called 9 of the other 25 selective. Where all the functionals agreed it was right for 19 of 38. On 24 further cases it got 11, as does that same guess. This tests the slabs, the energies and that rule together, and says nothing of any one energy's accuracy. The simpler comparisons of rates that are given here weren't tested themselves, and neither they nor the methods' agreement should be read as a forecast of whether or where a film grows. Each surface is one small, ideal patch, which is taken to stay as it is. A rate is that of the most reactive site that was found, however scarce, so a face with few such sites can seem as reactive as one with many. Steps, grain boundaries, dirt, later reactions, the precursor's decomposition in the gas and the growth of nuclei are left out, so a ratio of first steps' rates isn't a film's selectivity. This method's transition states missed our check against measurements: r²SCAN+rVV10 put 18 of 19, mostly of small molecules on silicon and metals, lower against the gas than experiments do, and was off by 0.38 eV on average (76% of their mean size, or 3.7 decades in a rate at 250 °C), and rev-vdW-DF2 by 0.30 eV (59%). A second check judged r²SCAN+rVV10's mean errors by pass marks that we fixed beforehand. Its measurements are mostly of small molecules, and its desorptions mostly of weakly bound ones, near 200 K. The 55 free-energy barriers to desorption from metals were 22% off, mostly too high, which passes, but is no better than guessing one value for all (rev-vdW-DF2 was 30% off, mostly too low, and misses). Without Au and Ag r²SCAN+rVV10's error is 32%, which would miss. The 31 on bare oxides and graphite were 18% off, which passes (rev-vdW-DF2 was 29% off, and misses). The 20 prefactors of desorption were 1.5 decades off, mostly too high, which only just passes, but is no better than guessing one value for all. The 16 free-energy barriers to a first reaction on metals were 26% off, mostly too low, which misses (rev-vdW-DF2 was 26% off, mostly too low, and misses). The 14 free-energy barriers to a layer's decomposition on metals were 51% off, mostly too high, which misses, and is no better than guessing one value for all (rev-vdW-DF2 was 50% off, and misses). The worst was four times too high, in a perfect layer that left its fragments no free site, and 3 more layers gave no value. The 10 chances that a precursor reacts at a collision were 4.2 decades off, too high in 8, which misses, and is no better than guessing one value for all (rev-vdW-DF2 was 4.0 decades off, too high in 8, and misses). About half of those references are our estimates from the dose that saturates a face, whereas the calculation is for its best site. The 12 chances that H₂ or CH₄ reacts at a collision with a metal were 1.6 decades off, too high in 12, which passes (rev-vdW-DF2 was 1.0 decades off, too high in 10, and passes). The 43 full layers' densities were 27% off, which misses. On metals the outcome was right for 42 of 43 molecules that react on heating, and 18 of 27 that leave whole, which misses. Another 5 of its slowest cases hadn't ended. No rate was checked for a precursor of Mo, Ru or Hf, on a native oxide, or for any precursor on a layer. The Si₃N₄ slab isn't in its lowest form. The values here count from the slab as it was prepared, unless they say otherwise.", "definitions": "Energies are electronic ones, in eV, with no zero-point term. A binding energy, a top and a reaction energy count from the surface and the molecule apart, and are negative where they lie lower. A reaction's top is its highest saddle, or what stands in for one, and its products may lie higher still. Its barrier is that top above the whole molecule's bound state, as it's given. No barrier was searched between that state and the gas or a path's start, so the desorption barrier is taken as the binding's size. A reaction's values are those of the site where its path was followed, and its product may lie lower at another. A table of the fastest reaction's rates takes each method's own fastest at each temperature. But on a layer each reaction's way in from the gas was followed too, and gives the top where it's the harder step. A layer's loss counts from the intact layer, with any co-reactant apart. It's that of one of the better-held molecules, so a weaker one may go sooner, and the last ones later. A method that has no value for it is given r²SCAN+rVV10's in the fates. Those and the uptakes are a freshly dosed layer's, before any co-reactant. A star marks what is bound to the surface, and ·H a molecule or ligand that has taken up a hydrogen.", "rates": {"about": "Rates are by transition-state theory, from each named method's energies on r²SCAN+rVV10's structures, with a value for each temperature. The spread is the range of the methods' logarithms. rev-vdW-DF2 and optB88-vdW are close kin, so their agreement shows little. Gases are ideal, with their translation, rigid rotation, symmetry number and spin. Calculated vibrations are r²SCAN+rVV10's harmonic ones, of the whole molecule and of the surface's light atoms that it engages. A small imaginary one counts as real, and any under 50 cm⁻¹ is raised to that. Vibrations from the clean face are r²SCAN+rVV10's harmonic ones for the same sort of state without the inhibitor, so they leave out any entropy that crowding takes. Estimated vibrations come from a rule of ours, which turns a gas's rigid motions into soft vibrations and is fitted to calculated ones, so their prefactors are only typical ones. On 919 calculated states, most of them outside that fit, it misses the free energy's thermal part by 12% on average (about 13-fold in a rate at 280 °C), and by far more with bulky ligands, so it's shifted to match a like calculated state where there is one. Every site is taken to cover 0.2 nm², to match the calculated one, to ignore its neighbours and to trap each molecule that strikes it while it's empty. Desorption follows from that by detailed balance. “At once” marks a constant over kT/h, about 10¹³ s⁻¹, where this theory fails and no spread is given. A reaction's rate is how fast an unreacted site is converted for good, if that were its only reaction. A product can fall back until its by-product leaves, or until a further step uses it up, which is assumed to take a second. Only the time that a site spends unreacted is counted, so a rate can exceed that step's. A reaction with no barrier, whose product lies below the bound molecule, is taken straight from the gas, with no wait as that molecule, so its rate is an upper limit. A layer's group that leaves as a molecule counts as lost only once it's in the gas. An H atom that splits off an arriving molecule on a metal is assumed not to return. The rate includes the wait for a molecule, so it can't exceed the collisions, and methods that all reach that limit may still differ on the barrier. Tunnelling, other conformers and a weakly bound molecule's free gliding are left out, so the spread isn't the whole error. These are single steps on an ideal face, and not rates of growth.", "celsius": [250, 400, 550], "pressures_Pa": {"precursor": 10, "inhibitor": 100, "co-reactant": 100}}, "surfaces": {"Mo(110)": {"is": "bare Mo(110)", "work_function_eV": {"r²SCAN+rVV10": 4.74}}, "Si₃N₄": {"is": "amorphous Si₃N₄ with 4.3 NH₂ and 4.3 NH per nm²", "note": "This is one patch of 1.2 nm² of one glass, whose sites differ from each other and from other patches'. Its top has tetrahedra that share an edge, which may be unusually reactive.", "slab's_band_edges_from_the_vacuum_eV": {"r²SCAN+rVV10": {"highest_filled": -4.53, "lowest_empty": -0.76}, "HSE06-D3(BJ)": {"highest_filled": -5.15, "lowest_empty": -0.75}}}}, "precursor_on_the_clean_surfaces": {"Mo(110)": {"cell": "1.12 nm², 64 atoms before the gas, 3×3 k-points and 570 eV", "whole_molecule": "No adsorbed state in which it stays whole is given.", "fastest_reaction_by_r²SCAN+rVV10_at_400_C": {"equation": "MoOF₄ → MoOF₃* + F*", "doubts": ["Some of these results are doubtful; see the notes after them."], "sort": "scission of its Mo–F bond", "bader_charge_of_the_gas's_atoms_at_its_end_e": -2.09, "reaction_energy_eV": {"r²SCAN+rVV10": -4.78, "rev-vdW-DF2": -4.22, "optB88-vdW": -4.32, "spread": "0.56 eV (12%)"}, "vibrations": "calculated", "notes_on_the_results": {"doubts": ["No barrier was found on the path to its product, so its rate is an upper limit.", "Its reaction energy is that of a lower form of the product, to which no way was calculated."]}}, "log10_rate_of_the_fastest_reaction_per_site_per_second": {"r²SCAN+rVV10": [4.2, 4.2, 4.1], "rev-vdW-DF2": [4.2, 4.2, 4.1], "optB88-vdW": [4.2, 4.2, 4.1], "spread": [0.0, 0.0, 0.0]}, "other_reactions": [{"equation": "MoOF₄ → MoF₄* + O*", "doubts": ["Some of these results are doubtful; see the notes after them."], "r²SCAN+rVV10": {"top_eV": -4.09, "reaction_energy_eV": -5.01}, "notes_on_the_results": {"doubts": ["Another proposed path, which might be lower, came to nothing in DFT.", "One of its bonds parts where no saddle was located, so its saddle is that of another stage."]}}], "notes_on_the_results": {"doubts": ["No bound state of the whole molecule was found, as the poses that DFT relaxed reacted."]}}, "Si₃N₄": {"cell": "1.16 nm², 105 atoms before the gas, 1×1 k-points and 570 eV", "doubts": ["Some of these results are doubtful; see the notes after them."], "whole_molecule": {"held_by": "1 bond between its Mo and the face's N and 1 hydrogen bond between its F and the face's H", "shortest_distances_Å": {"its Mo to the face's N": 2.41, "its F to the face's H": 2.14}, "bader_charge_of_the_bound_molecule_e": -0.18, "binding_energy_eV": {"r²SCAN+rVV10": -1.54, "rev-vdW-DF2": -1.34, "optB88-vdW": -1.53, "HSE06-D3(BJ)": -1.61, "spread": "0.27 eV (18%)"}, "vibrations": "calculated", "desorption": {"log10_prefactor_per_second_at_400_C": 16.9, "log10_rate_constant_per_second": {"r²SCAN+rVV10": [3.4, 6.4, 8.3], "rev-vdW-DF2": [5.3, 7.9, 9.5], "optB88-vdW": [3.5, 6.5, 8.4], "HSE06-D3(BJ)": [2.7, 5.9, 7.9], "spread": [2.6, 2.0, 1.6]}}}, "fastest_reaction_by_r²SCAN+rVV10_at_400_C": {"equation": "N–H* + MoOF₄ → N–MoOF₃* + HF", "sort": "exchange of its F with the face's N–H", "lengths_at_its_top_Å": {"N–H, parting": 4.7, "Mo–F, parting": 4.32, "Mo–N, forming": 1.88}, "barrier_eV": {"r²SCAN+rVV10": 0.87, "rev-vdW-DF2": 0.75, "optB88-vdW": 0.79, "HSE06-D3(BJ)": 0.76, "spread": "0.12 eV (14%)"}, "top_eV": {"r²SCAN+rVV10": -0.67, "rev-vdW-DF2": -0.59, "optB88-vdW": -0.74, "HSE06-D3(BJ)": -0.85, "spread": "0.26 eV (39%)"}, "reaction_energy_with_the_by_product_in_the_gas_eV": {"r²SCAN+rVV10": -0.35, "rev-vdW-DF2": -0.32, "optB88-vdW": -0.43, "HSE06-D3(BJ)": -0.65, "spread": "0.33 eV (94%)"}, "the_same_with_the_product_settled_to_a_lower_form_which_the_rates_do_not_use_eV": {"r²SCAN+rVV10": -0.56, "rev-vdW-DF2": -0.5, "optB88-vdW": -0.59, "HSE06-D3(BJ)": -0.81, "spread": "0.31 eV (55%)"}, "desorption_barrier_of_the_by_product_eV": {"r²SCAN+rVV10": 0.57, "rev-vdW-DF2": 0.54, "optB88-vdW": 0.57, "HSE06-D3(BJ)": 0.54, "spread": "0.03 eV (5%)"}, "vibrations": "calculated and estimated", "log10_prefactor_per_second_at_400_C": 14.2}, "log10_rate_of_the_fastest_reaction_per_site_per_second": {"r²SCAN+rVV10": [4.2, 4.1, 4.0], "rev-vdW-DF2": [4.2, 4.1, 3.9], "optB88-vdW": [4.2, 4.2, 4.1], "HSE06-D3(BJ)": [4.2, 4.2, 4.1], "spread": [0.0, 0.1, 0.2]}, "other_reactions": [{"equation": "MoOF₄ → MoOF₃* + F*, opening one of the face's Si–N bonds", "r²SCAN+rVV10": {"top_eV": -0.79, "reaction_energy_eV": -1.67}, "notes_on_the_results": {"doubts": ["At 400 °C its product mostly falls back."]}}, {"equation": "MoOF₄ → MoOF₃* + F*", "r²SCAN+rVV10": {"top_eV": -0.46, "reaction_energy_eV": -2.1}, "notes_on_the_results": {"doubts": ["Bonds other than its own changed too, and the energies include that."]}}, {"equation": "N–H* + MoOF₄ → N–MoF₄(OH)*", "doubts": ["Some of these results are doubtful; see the notes after them."], "r²SCAN+rVV10": {"top_eV": -0.23, "reaction_energy_eV": -0.33}, "notes_on_the_results": {"doubts": ["At 400 °C its product mostly falls back.", "Its saddle is very loose, or another motion's."]}}], "notes_on_the_results": {"doubts": ["In r²SCAN+rVV10 the bound molecule closes the slab's gap, so part of an electron has probably moved between them, and the binding may depend more than usual on the cell and the functional."]}}}, "inhibitor_on_the_clean_surfaces": {"Mo(110)": {"cell": "1.12 nm², 64 atoms before the gas, 3×3 k-points and 510 eV", "whole_molecule": {"held_by": "1 bond between its N and the face's Mo", "shortest_distances_Å": {"its N to the face's Mo": 2.45}, "its_most_stretched_bond": "Si–N, by 5%", "bader_charge_of_the_bound_molecule_e": -0.12, "binding_energy_eV": {"r²SCAN+rVV10": -1.33, "rev-vdW-DF2": -1.1, "optB88-vdW": -1.15, "spread": "0.23 eV (17%)"}, "vibrations": "calculated", "desorption": {"log10_prefactor_per_second_at_400_C": 18.3, "log10_rate_constant_per_second": {"r²SCAN+rVV10": [6.1, 8.9, 10.6], "rev-vdW-DF2": [8.4, 10.6, 12.0], "optB88-vdW": [7.9, 10.3, 11.7], "spread": [2.3, 1.7, 1.4]}}}, "fastest_reaction_by_r²SCAN+rVV10_at_400_C": {"equation": "SiMe₃(NMe₂) → C₅H₁₄NSi* + H*, by C–H scission", "doubts": ["Some of these results are doubtful; see the notes after them."], "sort": "scission of one of its C–H bonds", "lengths_at_its_top_Å": {"C–H, parting": 1.43}, "bader_charge_of_the_gas's_atoms_at_its_end_e": -1.11, "barrier_eV": {"r²SCAN+rVV10": 0.41, "rev-vdW-DF2": 0.4, "optB88-vdW": 0.48, "spread": "0.08 eV (20%)"}, "top_eV": {"r²SCAN+rVV10": -0.92, "rev-vdW-DF2": -0.7, "optB88-vdW": -0.67, "spread": "0.25 eV (27%)"}, "reaction_energy_eV": {"r²SCAN+rVV10": -2.35, "rev-vdW-DF2": -2.03, "optB88-vdW": -1.97, "spread": "0.38 eV (16%)"}, "vibrations": "calculated", "log10_prefactor_per_second_at_400_C": 12.0, "notes_on_the_results": {"doubts": ["By r²SCAN+rVV10 at 400 °C its H could return within a second, so its rate holds only if that H is carried off.", "Its reaction energy is that of a lower form of the product, to which no way was calculated."]}}, "log10_rate_of_the_fastest_reaction_per_site_per_second": {"r²SCAN+rVV10": [5.3, 5.2, 4.7], "rev-vdW-DF2": [5.3, 4.4, 3.5], "optB88-vdW": [5.2, 4.2, 3.3], "spread": [0.1, 1.0, 1.4]}, "other_reactions": [{"equation": "SiMe₃(NMe₂) → SiC₄H₁₂N* + CH₃*", "doubts": ["Some of these results are doubtful; see the notes after them."], "r²SCAN+rVV10": {"top_eV": -0.85, "reaction_energy_eV": -2.36}, "notes_on_the_results": {"doubts": ["At 400 °C its product mostly falls back.", "Its reaction energy is that of a lower form of the product, to which no way was calculated."]}}, {"equation": "SiMe₃(NMe₂) → SiMe₃* + NMe₂*", "doubts": ["Some of these results are doubtful; see the notes after them."], "r²SCAN+rVV10": {"reaction_energy_eV": -2.42}, "notes_on_the_results": {"doubts": ["No path was found.", "On its path the molecule comes near its periodic image, so the values include that contact."]}}]}, "Si₃N₄": {"cell": "1.16 nm², 105 atoms before the gas, 1×1 k-points and 510 eV", "whole_molecule": {"held_by": "1 hydrogen bond between its N and the face's H", "shortest_distances_Å": {"its N to the face's H": 2.12}, "bader_charge_of_the_bound_molecule_e": 0.01, "binding_energy_eV": {"r²SCAN+rVV10": -0.71, "rev-vdW-DF2": -0.63, "optB88-vdW": -0.85, "HSE06-D3(BJ)": -0.76, "ωB97M-V": -0.79, "spread": "0.22 eV (31%)"}, "vibrations": "calculated", "desorption": {"log10_rate_constant_per_second": {"r²SCAN+rVV10": [12.0, "at once", "at once"], "rev-vdW-DF2": [12.8, "at once", "at once"], "optB88-vdW": [10.7, 12.2, 13.1], "HSE06-D3(BJ)": [11.5, 12.9, "at once"], "ωB97M-V": [11.3, 12.7, "at once"], "spread": [2.1, null, null]}}}, "fastest_reaction_by_r²SCAN+rVV10_at_400_C": {"equation": "N–H* + SiMe₃(NMe₂) → N–SiMe₃* + HNMe₂", "sort": "exchange of its NMe₂ with the face's N–H", "lengths_at_its_top_Å": {"N–H, parting": 1.58, "H–N, forming": 1.1, "Si–N, forming": 2.41}, "barrier_eV": {"r²SCAN+rVV10": 1.38, "rev-vdW-DF2": 1.32, "optB88-vdW": 1.37, "HSE06-D3(BJ)": 1.37, "ωB97M-V": 1.45, "spread": "0.13 eV (9%)"}, "top_eV": {"r²SCAN+rVV10": 0.67, "rev-vdW-DF2": 0.69, "optB88-vdW": 0.52, "HSE06-D3(BJ)": 0.61, "ωB97M-V": 0.66, "spread": "0.17 eV (25%)"}, "reaction_energy_with_the_by_product_in_the_gas_eV": {"r²SCAN+rVV10": -0.42, "rev-vdW-DF2": -0.34, "optB88-vdW": -0.43, "HSE06-D3(BJ)": -0.54, "ωB97M-V": -0.44, "spread": "0.20 eV (48%)"}, "desorption_barrier_of_the_by_product_eV": {"r²SCAN+rVV10": 0.5, "rev-vdW-DF2": 0.45, "optB88-vdW": 0.59, "HSE06-D3(BJ)": 0.53, "ωB97M-V": 0.55, "spread": "0.14 eV (28%)"}, "vibrations": "calculated", "log10_prefactor_per_second_at_400_C": 11.4}, "log10_rate_of_the_fastest_reaction_per_site_per_second": {"r²SCAN+rVV10": [-8.2, -6.6, -5.6], "rev-vdW-DF2": [-8.4, -6.8, -5.7], "optB88-vdW": [-6.8, -5.5, -4.7], "HSE06-D3(BJ)": [-7.7, -6.2, -5.3], "ωB97M-V": [-8.1, -6.6, -5.6], "spread": [1.6, 1.3, 1.0]}}}, "inhibitor_layers": {"Mo(110)": {"form": "a layer of SiC₅H₁₄N from SiMe₃(NMe₂), held by C–Mo and N–Mo bonds (SiMe₃(NMe₂) → SiC₅H₁₄N* + ½ H₂)", "molecules_in_the_cell": 3, "molecules_per_nm2": 2.0, "height_Å": 5.5, "bonds_to_the_face": {"C–Mo": {"for_each_molecule": 2.3, "mean_Å": 2.36}, "N–Mo": {"for_each_molecule": 1.0, "mean_Å": 2.44}}, "share_of_the_face_hidden_from_above": 0.82, "widest_opening_from_above_Å": 1.9, "widest_opening_with_one_missing_Å": 7.2, "energy_of_adding_the_first_eV": {"r²SCAN+rVV10": -1.64, "rev-vdW-DF2": -1.46, "optB88-vdW": -1.42, "spread": "0.22 eV (13%)"}, "loss_by_heat": {"equation": "C₅H₁₄NSi* → CH₂* + C₄H₁₂NSi*", "doubts": ["Only the scission of one of each molecule's Si–C bonds was searched. Its other bonds may part far sooner.", "Some of these results are doubtful; see the notes after them."], "top_eV": {"r²SCAN+rVV10": 0.28, "rev-vdW-DF2": 0.26, "optB88-vdW": 0.36, "spread": "0.10 eV (36%)"}, "reaction_energy_eV": {"r²SCAN+rVV10": -0.34, "rev-vdW-DF2": -0.27, "optB88-vdW": -0.13, "spread": "0.21 eV (62%)"}, "vibrations": "calculated and estimated", "log10_rate_of_crossing_its_top_per_molecule_per_second": {"r²SCAN+rVV10": [10.1, 10.6, 11.0], "rev-vdW-DF2": [10.3, 10.8, 11.1], "optB88-vdW": [9.4, 10.1, 10.5], "spread": [0.9, 0.7, 0.6]}, "notes_on_the_results": {"doubts": ["By r²SCAN+rVV10 at 400 °C its product mostly falls back, so its rate of crossing is an upper limit on its decomposing by this path.", "In C₅H₁₄NSi* → CH₂* + C₄H₁₂NSi* nothing was followed to the gas. Its products lie where the path ended, which may be far above their lowest places. So the molecule may decompose nearly as fast as it crosses that top."]}}, "loss_by_H₂": {"equation": "C₅H₁₄NSi* + H₂ → SiMe₃(NMe₂) + H*", "doubts": ["Some of these results are doubtful; see the notes after them."], "reaction_energy_with_the_by_product_in_the_gas_eV": {"r²SCAN+rVV10": 0.46, "rev-vdW-DF2": 0.46, "optB88-vdW": 0.58, "spread": "0.12 eV (26%)"}, "vibrations": "calculated", "notes_on_the_results": {"doubts": ["Its path passes through a minimum at -1.47 eV in r²SCAN+rVV10, and its rate includes the wait there, with another state's vibrations standing in for that minimum's.", "This is of H₂'s binding. The bound molecule has a bond far longer than in the gas (H–H, by 25%), so it's only loosely called whole.", "The layer is crowded, in that its weakest molecule gains 0.4 eV less than a lone one in r²SCAN+rVV10. Any one molecule's loss can relieve that, so a fast loss may only thin the layer."]}}}, "Si₃N₄": {"no_layer": "No layer was built, since by r²SCAN+rVV10 the whole molecule leaves within a second even at 100 °C, and no reaction that was found would leave a lasting product within an hour at 1 kPa and up to 400 °C."}}, "precursor_on_a_full_layer": {"Mo(110)": {"note": "These take the layer as given, though r²SCAN+rVV10 doesn't show it to stay at 250 or 400 or 550 °C.", "cell": "1.54 nm², with 151 atoms in the slab and its layer, 2×2 k-points and a cutoff of 570 eV", "doubts": ["Some of these results are doubtful; see the notes after them."], "not_searched": ["No further reaction was searched, since in the learned potential the precursor reacts freely with the face itself."], "whole_molecule": {"held_by": "bonding of its Mo to the face's Mo, bonding of its O to the face's Mo and bonding of its F to the face's Mo", "shortest_distances_Å": {"its O to the face's Mo": 2.03, "its Mo to the face's Mo": 2.43}, "height_of_its_Mo_above_the_undisturbed_layer's_highest_heavy_atom_Å": -2.5, "bader_charge_of_the_bound_molecule_e": -2.18, "binding_energy_eV": {"r²SCAN+rVV10": -3.78, "rev-vdW-DF2": -2.96, "optB88-vdW": -3.16, "spread": "0.82 eV (22%)"}, "vibrations": "estimated", "desorption": {"log10_prefactor_per_second_at_400_C": 17.2, "log10_rate_constant_per_second": {"r²SCAN+rVV10": [-18.2, -10.3, -5.3], "rev-vdW-DF2": [-10.2, -4.1, -0.2], "optB88-vdW": [-12.2, -5.6, -1.5], "spread": [8.0, 6.2, 5.1]}}}, "fastest_reaction_by_r²SCAN+rVV10_at_400_C": {"equation": "MoOF₄ → MoOF₃* + F*", "doubts": ["Some of these results are doubtful; see the notes after them."], "sort": "scission of its Mo–F bond", "lengths_at_its_top_Å": {"Mo–F, parting": 2.62}, "barrier_eV": {"r²SCAN+rVV10": 0.13, "rev-vdW-DF2": 0.04, "optB88-vdW": 0.07, "spread": "0.09 eV (69%)"}, "top_eV": {"r²SCAN+rVV10": -3.65, "rev-vdW-DF2": -2.92, "optB88-vdW": -3.09, "spread": "0.73 eV (20%)"}, "reaction_energy_eV": {"r²SCAN+rVV10": -3.8, "rev-vdW-DF2": -3.03, "optB88-vdW": -3.18, "spread": "0.77 eV (20%)"}, "vibrations": "from the clean face and estimated", "log10_prefactor_per_second_at_400_C": 13.2, "notes_on_the_results": {"doubts": ["By r²SCAN+rVV10 at 400 °C its product mostly falls back, so its rate rests on the assumed further step, and would be higher if that is quicker.", "The search moved inhibitors by up to 2.8 Å across the face, and the energies include that. No barrier to those moves was calculated, so the layer may block more than this shows."]}}, "log10_rate_of_the_fastest_reaction_per_site_per_second": {"r²SCAN+rVV10": [0.2, 0.2, 0.1], "rev-vdW-DF2": [0.7, 0.6, 0.5], "optB88-vdW": [0.1, 0.1, 0.1], "spread": [0.6, 0.5, 0.4]}, "notes_on_the_results": {"doubts": ["The search moved inhibitors by up to 2.6 Å across the face, and the energies include that. No barrier to those moves was calculated, so the layer may block more than this shows."]}}}, "precursor_on_a_layer_with_one_molecule_missing": {"Mo(110)": {"note": "These take the layer as given, though r²SCAN+rVV10 doesn't show it to stay at 250 or 400 or 550 °C.", "cell": "1.54 nm², with 130 atoms in the slab and its layer, 2×2 k-points and a cutoff of 570 eV", "not_searched": ["No further reaction was searched, since in the learned potential the precursor reacts freely with the face itself."], "whole_molecule": {"held_by": "bonding of its Mo to the face's Mo, bonding of its O to the face's Mo and bonding of its F to the face's Mo", "shortest_distances_Å": {"its O to the face's Mo": 2.1, "its Mo to the face's Mo": 2.47}, "height_of_its_Mo_above_the_undisturbed_layer's_highest_heavy_atom_Å": -2.8, "bader_charge_of_the_bound_molecule_e": -2.35, "binding_energy_eV": {"r²SCAN+rVV10": -4.46, "rev-vdW-DF2": -3.82, "optB88-vdW": -3.95, "spread": "0.64 eV (14%)"}, "vibrations": "estimated", "desorption": {"log10_prefactor_per_second_at_400_C": 17.2, "log10_rate_constant_per_second": {"r²SCAN+rVV10": [-24.7, -15.4, -9.5], "rev-vdW-DF2": [-18.5, -10.5, -5.5], "optB88-vdW": [-19.8, -11.5, -6.3], "spread": [6.2, 4.9, 4.0]}}}, "fastest_reaction_by_r²SCAN+rVV10_at_400_C": {"equation": "MoOF₄ → MoOF₃* + F*", "doubts": ["Some of these results are doubtful; see the notes after them."], "sort": "scission of its Mo–F bond", "reaction_energy_eV": {"r²SCAN+rVV10": -4.68, "rev-vdW-DF2": -4.03, "optB88-vdW": -4.17, "spread": "0.65 eV (14%)"}, "vibrations": "from the clean face and estimated", "notes_on_the_results": {"doubts": ["No barrier was found on the path to its product, so its rate is an upper limit.", "That nothing hinders its way from the gas is the learned potential's finding alone."]}}, "log10_rate_of_the_fastest_reaction_per_site_per_second": {"r²SCAN+rVV10": [4.2, 4.2, 4.1], "rev-vdW-DF2": [4.2, 4.2, 4.1], "optB88-vdW": [4.2, 4.2, 4.1], "spread": [0.0, 0.0, 0.0]}, "other_reactions": [{"equation": "MoOF₄ → its products* (Mo–F parted)", "doubts": ["Some of these results are doubtful; see the notes after them."], "r²SCAN+rVV10": {"reaction_energy_eV": -4.62}, "notes_on_the_results": {"doubts": ["No barrier was found.", "That nothing hinders its way from the gas is the learned potential's finding alone."]}}]}}, "comparison": {"about": "These are calculated steps on ideal slabs, and no forecast of whether or where a film grows, even where the methods agree. A rule that we built on such steps called 22 of 50 published cases of selective deposition rightly (44%), where always saying “no selectivity” gets 25. What follows comes from the same states as the rates above. The precursor's uptake is how often an empty site gains it for at least a second. Where the bound molecule stays that long, every collision is assumed to count, less any that a calculated saddle before that state turns back. Otherwise it's the collisions times the chance of its likeliest reaction that leaves its central atom there. It has a range where a product can fall back or carry that atom off, or where the whole molecule, if it ignored its neighbours, would fill most sites but leaves within a second, as the further step that uses that state up takes a second or no time. Where r²SCAN+rVV10 has a by-product leave within that second, its calculated exit is the further step, and gives no range. By our own criterion the inhibitor stays where a lone molecule takes the layer's form within 100 s at 100 Pa, and then can't return to the gas within a second. A form that loses an H to a metal, or an acidic one to a bare metallic nitride's N or a metal's adsorbed O (whose hop to the metal is assumed), stays instead unless it's over 0.2 eV uphill in free energy, with that H adsorbed or gone as H₂ at 0.1 Pa, and always where we lack the H's energy. The layer is then taken to be complete, unless heat removes one of its molecules, or takes one over the top of a scission on a metal (other than a β hydrogen's), within a second, which may only thin it, and the precursor then has no rate. Nor has it where a form that wouldn't last crosses such a top, or loses one of two fragments other than H, sooner than it returns to the gas. Otherwise, where no form stays the surface is taken to be clean, though a few molecules may still break there, and where only another form does, whose layer wasn't calculated, the precursor has no rate. A layer is full by our own cut-off on what a further molecule gains, and a missing molecule's site is as it was before the inhibitor came. Further bonds, cross-links and reactions of a molecule's leftover ligands are left out, and only a few sorts of loss were searched. A form that has given off a by-product is assumed not to return, though on a hydroxylated oxide it might, by taking a neighbouring OH's proton.", "the_inhibitor's_fate": {"Mo(110)": {"note": "These leave out a possible way of decomposing, which wasn't searched.", "r²SCAN+rVV10": ["thins or decomposes", "thins or decomposes", "thins or decomposes"], "rev-vdW-DF2": ["thins or decomposes", "thins or decomposes", "thins or decomposes"], "optB88-vdW": ["thins or decomposes", "thins or decomposes", "thins or decomposes"]}, "Si₃N₄": {"r²SCAN+rVV10": ["reacts too slowly to stay", "reacts too slowly to stay", "reacts too slowly to stay"], "rev-vdW-DF2": ["reacts too slowly to stay", "reacts too slowly to stay", "reacts too slowly to stay"], "optB88-vdW": ["reacts too slowly to stay", "reacts too slowly to stay", "reacts too slowly to stay"], "HSE06-D3(BJ)": ["reacts too slowly to stay", "reacts too slowly to stay", "reacts too slowly to stay"], "ωB97M-V": ["reacts too slowly to stay", "reacts too slowly to stay", "reacts too slowly to stay"]}}, "log10_of_the_precursor's_uptake_on_Mo(110)_over_that_on_Si₃N₄": {"without the inhibitor": {"r²SCAN+rVV10": [0.0, 0.0, 0.1], "rev-vdW-DF2": [0.0, 0.1, 0.2], "optB88-vdW": [0.0, 0.0, 0.0], "spread": [0.0, 0.1, 0.2]}}, "at_400_C": {"without the inhibitor": "By r²SCAN+rVV10, on Mo(110) the precursor is taken up by reacting (MoOF₄ → MoOF₃* + F*), at about 10^4 s⁻¹. On Mo(110) DFT didn't search for a barrier on the way to that path's start, so the rate may be too high. On Si₃N₄ the precursor is taken up by reacting (N–H* + MoOF₄ → N–MoOF₃* + HF), at about 10^4 s⁻¹. Its calculated uptake is within tenfold on the two by all 3 methods. It's over 1 s⁻¹ on both by all 3 methods."}}, "run_times": {"about": "Measured hours of all the calculations that this pair draws on, most of which other records share. A card is a GPU.", "programs": ["dft", "dft", "PET-MAD-S 1.6.0", "simple-dftd3 1.7"], "r²SCAN+rVV10": {"core_hours": 1416.7}, "rev-vdW-DF2": {"core_hours": 130.51}, "optB88-vdW": {"core_hours": 145.6}, "HSE06-D3(BJ)": {"core_hours": 7.02, "card_hours": 0.08}, "ωB97M-V": {"core_hours": 0.1, "card_hours": 0.06}, "searches, and other runs": {"core_hours": 486.93, "card_hours": 0.19}}}